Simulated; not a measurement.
{"formula": "CoCr2Se3S", "space_group": "Cm", "property": "Bader charges", "method": {"name": "r²SCAN, with Bader's analysis of the density", "program": "our DFT code", "known_error": "In our tests on over 100 crystals, our DFT code's and VASP's mean charges of an element differed by 0.01 e in the median, and by about 0.3 e at most, in perchlorates, where our DFT code's match a calculation with all the electrons."}, "notes": ["Sites are numbered by element in the order of the structure's list, and are given only where an element's atoms differ by 0.05 e or more.", "A Bader charge is not an oxidation state: in a salt it's usually smaller, and in an alloy it also counts how the atoms share the space.", "Our own script averages the atoms' charges, and gives any maximum of the density on a bond between two like atoms of a non-metal or metalloid to those atoms.", "The remaining notes are on the crystal's structure and ground state.", "r²SCAN's large moments can open a gap in a chalcogenide or pnictide of Fe, Co or Ni that is really a metal, as FeSe is, though a real gap may also be over twice as wide.", "r²SCAN can choose the wrong magnetic order, or give one to a crystal that really has none."], "structure": {"cell": {"a": 13.128, "b": 3.608, "c": 6.187, "beta": 118.71}, "sites": [["Co", "2a", 0, 0, 0], ["Cr", "2a", 0.2511, 0, 0.2605], ["Cr", "2a", 0.7366, 0, 0.6968], ["Se", "2a", 0.361, 0, 0.0139], ["Se", "2a", 0.6276, 0, 0.9507], ["Se", "2a", 0.8776, 0, 0.5347], ["S", "2a", 0.1249, 0, 0.4349]], "relaxed_in": "r²SCAN", "starting_structure": "a calculated one from the Materials Project"}, "values": {"mean_charges_e": {"Co": 0.87, "Cr": 1.28, "Se": -0.82, "S": -0.95}, "charges_of_unlike_sites_e": {"Se1": -0.85, "Se2": -0.84, "Se3": -0.78}, "mean_basin_volumes_Å3": {"Co": 11.2, "Cr": 10.2, "Se": 24.6, "S": 23.0}}, "ground_state": {"method": "r²SCAN", "program": "our DFT code", "energy_above_hull_meV_per_atom": 43, "magnetic_order": "antiferromagnetic"}, "run_times": {"this_property": ["Our DFT code, r²SCAN single point with Bader charges (14 atoms, 180 k-points, spin-polarised): 83 s on 16 vCPUs (AMD EPYC)."]}}